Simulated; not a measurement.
{"formula": "WTe2", "space_group": "P6_3/mmc", "property": "large polarons", "method": {"name": "r²SCAN+rVV10, by Fröhlich's model and Feynman's solution of it, from the band masses, the Born charges and the vibrations at Γ, with the response to a field in r²SCAN", "program": "dft", "known_error": "In our tests on six simple semiconductors and halides, the electrons' coupling lay within 20% of the value that follows from measurements in five (listed by Devreese, arXiv:cond-mat/0004497) and was half of it in CuCl (whose measured phonon we took from memory), and holes, edges of d or f bands and compounds of Pb, Bi or Po weren't tested."}, "notes": ["Spin–orbit coupling is left out. Where the edge is made of the p, d or f levels of W or Te, it can change a mass severalfold, and the other values change with the mass.", "Masses are in electron masses, at the polar phonons' energy from each band edge, and α is the Fröhlich coupling. The model leaves out short-range forces, which can trap a carrier whatever its α.", "Here k is in the reciprocal vectors of the cell that is given.", "The remaining notes are on the crystal's structure and ground state.", "A real form can lie above another if it is made at high pressure or temperature. DFT can also misrank two forms, as r²SCAN puts rutile above anatase, and hcp Co above bcc.", "Without spin–orbit coupling, a narrow gap in r²SCAN+rVV10 of a compound of Sb, Te, Hg or Tl can be too wide as well as too narrow.", "With spin–orbit coupling a gap in r²SCAN+rVV10 is usually too narrow, so it needn't be nearer the real one than the gap without."], "caution": "Some of these results are doubtful; see the notes after them.", "values": {"electron_frohlich_coupling": 0.046, "electron_polaron_binding_meV": 1.2, "electron_polaron_mass_m_e": 0.44, "hole_frohlich_coupling": null, "hole_polaron_binding_meV": null, "hole_polaron_mass_m_e": null, "mean_longitudinal_polar_phonon_meV": 26}, "structure": {"cell": {"a": 3.539, "c": 14.211}, "sites": [["W", "2c", "1/3", "2/3", 0.25], ["Te", "4f", "1/3", "2/3", 0.6234]], "relaxed_in": "r²SCAN+rVV10", "starting_structure": "a calculated one from the Materials Project"}, "ground_state": {"method": "r²SCAN+rVV10", "program": "dft", "energy_above_hull_meV_per_atom": 30, "magnetic_order": "none"}, "notes_on_the_results": {"notes": ["ε∞ is 14.45 and ε₀ is 15.1, and 1/ε∞ − 1/ε₀, as a mean over directions, is 0.00300. The longitudinal polar modes that screen most lie between 25 and 30 meV.", "Electrons, at a point near k = (0.2, 0.19, 0): the conductivity mass is 0.44, and α uses ⟨√m⟩² = 0.45. Summed over the polar modes, α is 0.05, and with a mean phonon of 26 meV the length √(ħ/2mω) is 18.1 Å. The polaron is bound by 1.2 meV, and its mass is 0.44. Another valley, 0.11 eV further from the gap, is left out.", "Holes, at K: the conductivity mass is 0.48, and α uses ⟨√m⟩² = 0.50. Summed over the polar modes, α is 0.05, and with a mean phonon of 26 meV the length √(ħ/2mω) is 17.1 Å. The polaron is bound by 1.3 meV, and its mass is 0.48. None of these numbers for the holes counts as a value, since in r²SCAN+rVV10 another valley, or a flat stretch of the band, lies within 0.05 eV of their edge, and the model leaves that out.", "With so narrow a calculated gap, ε∞ and a light band's mass can be far off, and the polarons' values with them.", "The remaining notes are on the crystal's structure and ground state.", "The crystal lies 30 meV per atom above another structure of this formula, one from the Materials Project in space group Pmn2_1."]}, "run_times": {"this_property": ["r²SCAN+rVV10 finite-difference Γ-point phonons with their ground state (6 atoms, 243 k-points): 52 s on 16 vCPUs (Intel Xeon).", "r²SCAN DFPT permittivity and Born charges with their ground state (6 atoms, 243 k-points, 400-point k-mesh for the field's response in a reduced basis): 59 s on 16 vCPUs (AMD EPYC).", "r²SCAN+rVV10 single point with band energies (6 atoms, 98 k-points, bands at 197 k-points): 6 s on 16 vCPUs (AMD EPYC).", "r²SCAN+rVV10 single point with band energies, 8 runs (6 atoms, 98 k-points): from 7 s (bands at 1 k-point) to 13 s (bands at 57 k-points) on 4 vCPUs (Intel Xeon), summing to 64 s.", "Together these used 35 vCPU-minutes."]}}